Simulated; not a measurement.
{"series": "Fluorite oxides with 1 Ca on cation sites and 2 Ta on cation sites, in a cell of 32 formula units, stress-free", "what_changes": "the host", "about": "These values are gathered from the members' own records, and the series may have further members that aren't given here. A pair of members is compared in the methods that have both. The methods disagree on it if two put it in opposite orders, each by more than any stated margin, and it's otherwise too close to tell if one is within that margin. Signs are counted likewise. A percentage is null where the mean size is within the margin. Agreement between methods doesn't show that they're right.", "quantities": [{"quantity": "the monoclinic (P2₁/c) phase's energy over the polar phase's, in meV per formula unit", "methods_and_checks": ["DFT, from structures that the learned potential PET-MAD proposed. Each semilocal functional has its own relaxations, and any other method is a single point on those of r²SCAN+rVV10. The nearest checks against measurements follow, for r²SCAN+rVV10. The tetragonal phase's energy over the monoclinic's at 0 K, against the heats of that change in hot HfO2 and ZrO2: 28% too high on 2 values (mark 30%); the change is 98% off. This missed our marks. Whether the dopants with which one lab found a high remanent polarisation (Y, La, Sr, Ba, Nd, Sm and Er) favour polar over monoclinic HfO2, at 6.25%, more than those with a low one (Al, Ga, In, Mg, Co and Ni): 42 of 42 pairs go the right way. This met our marks. The order within either group wasn't tested. Which way HfO2's phases move with more Y, Sr, Ba, Mg or Ce, against experiment: 5 of 6 go the right way. This met our marks. The wrong one is Mg's."], "members": [{"member": "Hf0.5Zr0.5O2", "r²SCAN+rVV10": -36.6, "r²SCAN": -52.8, "PBEsol": -54.0, "LDA": -41.9, "HSE06": -62.6}, {"member": "HfO2", "r²SCAN+rVV10": -41.3, "r²SCAN": -58.2, "PBEsol": -57.8, "LDA": -46.8, "HSE06": -65.9}, {"member": "ZrO2", "r²SCAN+rVV10": -32.0, "r²SCAN": -47.5, "PBEsol": -50.1, "LDA": -37.4, "HSE06": -58.9}], "agreement": {"margin": 2.0, "all methods": {"on_each_member's_sign": {"agree": 3, "disagree": 0}, "on_each_pair's_order": {"agree": 3, "disagree": 0}}, "r²SCAN against r²SCAN+rVV10": {"on_each_member's_sign": {"agree": 3, "disagree": 0}, "on_each_pair's_order": {"agree": 3, "disagree": 0}, "mean_difference": -16.2, "mean_absolute_difference_as_percent_of_the_mean_size": 44.2, "mean_absolute_difference_in_changes_between_members_as_percent_of_their_mean_size": 15.1}, "PBEsol against r²SCAN+rVV10": {"on_each_member's_sign": {"agree": 3, "disagree": 0}, "on_each_pair's_order": {"agree": 3, "disagree": 0}, "mean_difference": -17.3, "mean_absolute_difference_as_percent_of_the_mean_size": 47.3, "mean_absolute_difference_in_changes_between_members_as_percent_of_their_mean_size": 17.2}, "LDA against r²SCAN+rVV10": {"on_each_member's_sign": {"agree": 3, "disagree": 0}, "on_each_pair's_order": {"agree": 3, "disagree": 0}, "mean_difference": -5.4, "mean_absolute_difference_as_percent_of_the_mean_size": 14.7, "mean_absolute_difference_in_changes_between_members_as_percent_of_their_mean_size": 2.2}, "HSE06 against r²SCAN+rVV10": {"on_each_member's_sign": {"agree": 3, "disagree": 0}, "on_each_pair's_order": {"agree": 3, "disagree": 0}, "mean_difference": -25.8, "mean_absolute_difference_as_percent_of_the_mean_size": 70.5, "mean_absolute_difference_in_changes_between_members_as_percent_of_their_mean_size": 24.7}}}, {"quantity": "the tetragonal (P4₂/nmc) phase's energy over the polar phase's, in meV per formula unit", "methods_and_checks": ["DFT, from structures that the learned potential PET-MAD proposed. Each semilocal functional has its own relaxations, and any other method is a single point on those of r²SCAN+rVV10. The nearest checks against measurements follow, for r²SCAN+rVV10. The tetragonal phase's energy over the monoclinic's at 0 K, against the heats of that change in hot HfO2 and ZrO2: 28% too high on 2 values (mark 30%); the change is 98% off. This missed our marks. Whether the dopants with which one lab found a high remanent polarisation (Y, La, Sr, Ba, Nd, Sm and Er) favour polar over monoclinic HfO2, at 6.25%, more than those with a low one (Al, Ga, In, Mg, Co and Ni): 42 of 42 pairs go the right way. This met our marks. The order within either group wasn't tested. Which way HfO2's phases move with more Y, Sr, Ba, Mg or Ce, against experiment: 5 of 6 go the right way. This met our marks. The wrong one is Mg's."], "members": [{"member": "Hf0.5Zr0.5O2", "note": "Its own record lists a doubt. The cell that is listed as tetragonal is so only on average. It has distorted with the cell's own period, and only 41% of the Hf and Zr that could have eight bonds keep them. An undistorted tetragonal phase would lie higher.", "r²SCAN+rVV10": 40.4, "r²SCAN": 41.2, "PBEsol": 38.4, "LDA": 32.2, "HSE06": 39.7}, {"member": "HfO2", "note": "Its own record lists a doubt. The cell that is listed as tetragonal is so only on average. It has distorted with the cell's own period, and only 38% of the Hf and Zr that could have eight bonds keep them. An undistorted tetragonal phase would lie higher.", "r²SCAN+rVV10": 55.2, "r²SCAN": 55.6, "PBEsol": 50.9, "LDA": 47.5, "HSE06": 50.6}, {"member": "ZrO2", "r²SCAN+rVV10": 23.9, "r²SCAN": 26.7, "PBEsol": 23.9, "LDA": 2.5, "HSE06": 28.5}], "agreement": {"margin": 2.0, "all methods": {"on_each_member's_sign": {"agree": 3, "disagree": 0}, "on_each_pair's_order": {"agree": 3, "disagree": 0}}, "r²SCAN against r²SCAN+rVV10": {"on_each_member's_sign": {"agree": 3, "disagree": 0}, "on_each_pair's_order": {"agree": 3, "disagree": 0}, "mean_difference": 1.33, "mean_absolute_difference_as_percent_of_the_mean_size": 3.3, "mean_absolute_difference_in_changes_between_members_as_percent_of_their_mean_size": 7.7}, "PBEsol against r²SCAN+rVV10": {"on_each_member's_sign": {"agree": 3, "disagree": 0}, "on_each_pair's_order": {"agree": 3, "disagree": 0}, "mean_difference": -2.1, "mean_absolute_difference_as_percent_of_the_mean_size": 5.3, "mean_absolute_difference_in_changes_between_members_as_percent_of_their_mean_size": 13.7}, "LDA against r²SCAN+rVV10": {"on_each_member's_sign": {"agree": 3, "disagree": 0}, "on_each_pair's_order": {"agree": 3, "disagree": 0}, "mean_difference": -12.4, "mean_absolute_difference_as_percent_of_the_mean_size": 31.2, "mean_absolute_difference_in_changes_between_members_as_percent_of_their_mean_size": 43.8}, "HSE06 against r²SCAN+rVV10": {"on_each_member's_sign": {"agree": 3, "disagree": 0}, "on_each_pair's_order": {"agree": 3, "disagree": 0}, "mean_difference": -0.233, "mean_absolute_difference_as_percent_of_the_mean_size": 8.3, "mean_absolute_difference_in_changes_between_members_as_percent_of_their_mean_size": 29.4}}}, {"quantity": "the polar phase's gap, in eV", "methods_and_checks": ["DFT, from structures that the learned potential PET-MAD proposed. Each semilocal functional has its own relaxations, and any other method is a single point on those of r²SCAN+rVV10. The gap counts a defect's level. The nearest checks against measurements follow. The HSE06 gap, against a film of Hf0.5Zr0.5O2: 6% too high on 1 value (mark 10%). This met our marks."], "members": [{"member": "Hf0.5Zr0.5O2", "r²SCAN+rVV10": 4.16, "r²SCAN": 4.17, "PBEsol": 3.66, "LDA": 3.65, "HSE06": 5.29}, {"member": "HfO2", "r²SCAN+rVV10": 4.19, "r²SCAN": 4.2, "PBEsol": 3.69, "LDA": 3.68, "HSE06": 5.33}, {"member": "ZrO2", "r²SCAN+rVV10": 4.13, "r²SCAN": 4.13, "PBEsol": 3.62, "LDA": 3.62, "HSE06": 5.24}], "agreement": {"margin": 0.03, "all methods": {"on_each_member's_sign": {"agree": 3, "disagree": 0}, "on_each_pair's_order": {"agree": 1, "disagree": 0, "too_close_to_tell": 2}}, "r²SCAN against r²SCAN+rVV10": {"on_each_member's_sign": {"agree": 3, "disagree": 0}, "on_each_pair's_order": {"agree": 1, "disagree": 0, "too_close_to_tell": 2}, "mean_difference": 0.00667, "mean_absolute_difference_as_percent_of_the_mean_size": 0.2, "mean_absolute_difference_in_changes_between_members_as_percent_of_their_mean_size": 16.7}, "PBEsol against r²SCAN+rVV10": {"on_each_member's_sign": {"agree": 3, "disagree": 0}, "on_each_pair's_order": {"agree": 1, "disagree": 0, "too_close_to_tell": 2}, "mean_difference": -0.503, "mean_absolute_difference_as_percent_of_the_mean_size": 12.1, "mean_absolute_difference_in_changes_between_members_as_percent_of_their_mean_size": 16.7}, "LDA against r²SCAN+rVV10": {"on_each_member's_sign": {"agree": 3, "disagree": 0}, "on_each_pair's_order": {"agree": 1, "disagree": 0, "too_close_to_tell": 2}, "mean_difference": -0.51, "mean_absolute_difference_as_percent_of_the_mean_size": 12.3, "mean_absolute_difference_in_changes_between_members_as_percent_of_their_mean_size": 0.0}, "HSE06 against r²SCAN+rVV10": {"on_each_member's_sign": {"agree": 3, "disagree": 0}, "on_each_pair's_order": {"agree": 1, "disagree": 0, "too_close_to_tell": 2}, "mean_difference": 1.13, "mean_absolute_difference_as_percent_of_the_mean_size": 27.1, "mean_absolute_difference_in_changes_between_members_as_percent_of_their_mean_size": 50.0}}}, {"quantity": "the barrier to uniform reversal by the tetragonal structure, in meV per formula unit", "methods_and_checks": ["DFT, from structures that the learned potential PET-MAD proposed. Each semilocal functional has its own relaxations, and any other method is a single point on those of r²SCAN+rVV10. A barrier is its top over the starting state, so it leaves out the larger climb from any lower structure on the way. Barriers have no measured values. The nearest checks against measurements follow, for r²SCAN+rVV10. The steepest slope of a uniform reversal's energy against its polarisation, on the route where it's least, against the coercive fields along c of (111) HfO2 films with Ce, Y or Zr: 7.7 times as large on 5 values (mark 50%). This missed our marks. Films switch by nuclei and moving walls."], "members": [{"member": "Hf0.5Zr0.5O2", "r²SCAN+rVV10": 55.7, "r²SCAN": 54.0, "PBEsol": 53.4, "LDA": 51.6, "HSE06": 52.2}, {"member": "HfO2", "r²SCAN+rVV10": 75.3, "r²SCAN": 73.6, "PBEsol": 70.4, "LDA": 69.7, "HSE06": 68.9}, {"member": "ZrO2", "note": "Its own record lists a doubt. In LDA the band by the tetragonal structure settled on another way than in r²SCAN+rVV10, so its top (42.1 meV per formula unit) isn't counted as this route's barrier.", "r²SCAN+rVV10": 41.0, "r²SCAN": 39.6, "PBEsol": 40.8, "HSE06": 39.3}], "agreement": {"margin": 2.0, "all methods": {"on_each_member's_sign": {"agree": 3, "disagree": 0}, "on_each_pair's_order": {"agree": 3, "disagree": 0}}, "r²SCAN against r²SCAN+rVV10": {"on_each_member's_sign": {"agree": 3, "disagree": 0}, "on_each_pair's_order": {"agree": 3, "disagree": 0}, "mean_difference": -1.6, "mean_absolute_difference_as_percent_of_the_mean_size": 2.8, "mean_absolute_difference_in_changes_between_members_as_percent_of_their_mean_size": 0.9}, "PBEsol against r²SCAN+rVV10": {"on_each_member's_sign": {"agree": 3, "disagree": 0}, "on_each_pair's_order": {"agree": 3, "disagree": 0}, "mean_difference": -2.47, "mean_absolute_difference_as_percent_of_the_mean_size": 4.3, "mean_absolute_difference_in_changes_between_members_as_percent_of_their_mean_size": 13.7}, "HSE06 against r²SCAN+rVV10": {"on_each_member's_sign": {"agree": 3, "disagree": 0}, "on_each_pair's_order": {"agree": 3, "disagree": 0}, "mean_difference": -3.87, "mean_absolute_difference_as_percent_of_the_mean_size": 6.7, "mean_absolute_difference_in_changes_between_members_as_percent_of_their_mean_size": 13.7}, "LDA against r²SCAN+rVV10": {"on_each_member's_sign": {"agree": 2, "disagree": 0}, "on_each_pair's_order": {"agree": 1, "disagree": 0}, "mean_difference": -4.85, "mean_absolute_difference_as_percent_of_the_mean_size": 7.4, "mean_absolute_difference_in_changes_between_members_as_percent_of_their_mean_size": 7.7}}}, {"quantity": "the barrier to uniform reversal across the cation planes, in meV per formula unit", "methods_and_checks": ["DFT, from structures that the learned potential PET-MAD proposed. Each semilocal functional has its own relaxations, and any other method is a single point on those of r²SCAN+rVV10. A barrier is its top over the starting state, so it leaves out the larger climb from any lower structure on the way. Barriers have no measured values. The nearest checks against measurements follow, for r²SCAN+rVV10. The steepest slope of a uniform reversal's energy against its polarisation, on the route where it's least, against the coercive fields along c of (111) HfO2 films with Ce, Y or Zr: 7.7 times as large on 5 values (mark 50%). This missed our marks. Films switch by nuclei and moving walls."], "members": [{"member": "Hf0.5Zr0.5O2", "r²SCAN+rVV10": 144.6, "r²SCAN": 156.6, "PBEsol": 146.8, "LDA": 144.2, "HSE06": 175.5}, {"member": "HfO2", "r²SCAN+rVV10": 163.6, "r²SCAN": 176.3, "PBEsol": 163.7, "LDA": 161.1, "HSE06": 193.1}, {"member": "ZrO2", "r²SCAN+rVV10": 129.7, "r²SCAN": 141.7, "PBEsol": 133.5, "LDA": 130.7, "HSE06": 162.2}], "agreement": {"margin": 2.0, "all methods": {"on_each_member's_sign": {"agree": 3, "disagree": 0}, "on_each_pair's_order": {"agree": 3, "disagree": 0}}, "r²SCAN against r²SCAN+rVV10": {"on_each_member's_sign": {"agree": 3, "disagree": 0}, "on_each_pair's_order": {"agree": 3, "disagree": 0}, "mean_difference": 12.2, "mean_absolute_difference_as_percent_of_the_mean_size": 8.4, "mean_absolute_difference_in_changes_between_members_as_percent_of_their_mean_size": 2.1}, "PBEsol against r²SCAN+rVV10": {"on_each_member's_sign": {"agree": 3, "disagree": 0}, "on_each_pair's_order": {"agree": 3, "disagree": 0}, "mean_difference": 2.03, "mean_absolute_difference_as_percent_of_the_mean_size": 1.4, "mean_absolute_difference_in_changes_between_members_as_percent_of_their_mean_size": 10.9}, "LDA against r²SCAN+rVV10": {"on_each_member's_sign": {"agree": 3, "disagree": 0}, "on_each_pair's_order": {"agree": 3, "disagree": 0}, "mean_difference": -0.633, "mean_absolute_difference_as_percent_of_the_mean_size": 0.9, "mean_absolute_difference_in_changes_between_members_as_percent_of_their_mean_size": 10.3}, "HSE06 against r²SCAN+rVV10": {"on_each_member's_sign": {"agree": 3, "disagree": 0}, "on_each_pair's_order": {"agree": 3, "disagree": 0}, "mean_difference": 31.0, "mean_absolute_difference_as_percent_of_the_mean_size": 21.2, "mean_absolute_difference_in_changes_between_members_as_percent_of_their_mean_size": 8.8}}}, {"quantity": "the barrier on the lowest free path found, in meV per formula unit", "methods_and_checks": ["DFT, from structures that the learned potential PET-MAD proposed. Each semilocal functional has its own relaxations, and any other method is a single point on those of r²SCAN+rVV10. A barrier is its top over the starting state, so it leaves out the larger climb from any lower structure on the way. On a free path the rows of atoms needn't reverse in step, so its barrier depends on the cell's size. The main method is r²SCAN+rVV10. The other methods have only the saddle that is highest in the main one. Barriers have no measured values. The nearest checks against measurements follow, for r²SCAN+rVV10. The steepest slope of a uniform reversal's energy against its polarisation, on the route where it's least, against the coercive fields along c of (111) HfO2 films with Ce, Y or Zr: 7.7 times as large on 5 values (mark 50%). This missed our marks. Films switch by nuclei and moving walls."], "members": [{"member": "Hf0.5Zr0.5O2", "r²SCAN+rVV10": 51.1, "r²SCAN": 55.4, "PBEsol": 51.0, "LDA": 50.8}, {"member": "HfO2", "r²SCAN+rVV10": 57.3, "PBEsol": 56.2, "LDA": 55.9}, {"member": "ZrO2", "r²SCAN+rVV10": 34.6, "r²SCAN": 33.0, "PBEsol": 34.4, "LDA": 29.9, "HSE06": 33.0}]}, {"quantity": "the polarisation that reverses by the tetragonal structure, in μC/cm²", "methods_and_checks": ["DFT, from structures that the learned potential PET-MAD proposed. Each semilocal functional has its own relaxations, and any other method is a single point on those of r²SCAN+rVV10. The nearest checks against measurements follow, for r²SCAN+rVV10. The polarisation by the tetragonal route, against spontaneous ones inferred from Y-doped HfO2 films: 12% off on 3 values (mark 20%). This met our marks. That polarisation, against √3 times the remanent one of (111) HfO2 films with Ce, Y or Zr: 2.1 times as large on 5 values (mark 20%); the changes are 46% off; 2 of 2 go the right way. This missed our marks. A remanent value counts only the part of a film that is polar and switches."], "members": [{"member": "Hf0.5Zr0.5O2", "r²SCAN+rVV10": 54.0, "r²SCAN": 52.0, "PBEsol": 54.6, "LDA": 57.0}, {"member": "HfO2", "r²SCAN+rVV10": 54.2, "r²SCAN": 52.0, "PBEsol": 54.4, "LDA": 56.9}, {"member": "ZrO2", "r²SCAN+rVV10": 53.8, "r²SCAN": 51.6, "PBEsol": 54.5, "LDA": 56.7}], "agreement": {"margin": 0.3, "all methods": {"on_each_member's_sign": {"agree": 3, "disagree": 0}, "on_each_pair's_order": {"agree": 0, "disagree": 0, "too_close_to_tell": 3}}, "r²SCAN against r²SCAN+rVV10": {"on_each_member's_sign": {"agree": 3, "disagree": 0}, "on_each_pair's_order": {"agree": 1, "disagree": 0, "too_close_to_tell": 2}, "mean_difference": -2.13, "mean_absolute_difference_as_percent_of_the_mean_size": 4.0, "mean_absolute_difference_in_changes_between_members_as_percent_of_their_mean_size": null}, "PBEsol against r²SCAN+rVV10": {"on_each_member's_sign": {"agree": 3, "disagree": 0}, "on_each_pair's_order": {"agree": 0, "disagree": 0, "too_close_to_tell": 3}, "mean_difference": 0.5, "mean_absolute_difference_as_percent_of_the_mean_size": 0.9, "mean_absolute_difference_in_changes_between_members_as_percent_of_their_mean_size": null}, "LDA against r²SCAN+rVV10": {"on_each_member's_sign": {"agree": 3, "disagree": 0}, "on_each_pair's_order": {"agree": 0, "disagree": 0, "too_close_to_tell": 3}, "mean_difference": 2.87, "mean_absolute_difference_as_percent_of_the_mean_size": 5.3, "mean_absolute_difference_in_changes_between_members_as_percent_of_their_mean_size": null}}}, {"quantity": "the polarisation that reverses across the cation planes, in μC/cm²", "methods_and_checks": ["DFT, from structures that the learned potential PET-MAD proposed. Each semilocal functional has its own relaxations, and any other method is a single point on those of r²SCAN+rVV10. The nearest checks against measurements follow, for r²SCAN+rVV10. The polarisation by the tetragonal route, against spontaneous ones inferred from Y-doped HfO2 films: 12% off on 3 values (mark 20%). This met our marks. That polarisation, against √3 times the remanent one of (111) HfO2 films with Ce, Y or Zr: 2.1 times as large on 5 values (mark 20%); the changes are 46% off; 2 of 2 go the right way. This missed our marks. A remanent value counts only the part of a film that is polar and switches."], "members": [{"member": "Hf0.5Zr0.5O2", "r²SCAN+rVV10": 67.1, "r²SCAN": 68.5, "PBEsol": 66.9, "LDA": 66.5}, {"member": "HfO2", "r²SCAN+rVV10": 67.9, "r²SCAN": 69.3, "PBEsol": 67.7, "LDA": 67.3}, {"member": "ZrO2", "r²SCAN+rVV10": 66.5, "r²SCAN": 68.0, "PBEsol": 66.3, "LDA": 66.1}], "agreement": {"margin": 0.3, "all methods": {"on_each_member's_sign": {"agree": 3, "disagree": 0}, "on_each_pair's_order": {"agree": 3, "disagree": 0}}, "r²SCAN against r²SCAN+rVV10": {"on_each_member's_sign": {"agree": 3, "disagree": 0}, "on_each_pair's_order": {"agree": 3, "disagree": 0}, "mean_difference": 1.43, "mean_absolute_difference_as_percent_of_the_mean_size": 2.1, "mean_absolute_difference_in_changes_between_members_as_percent_of_their_mean_size": 7.1}, "PBEsol against r²SCAN+rVV10": {"on_each_member's_sign": {"agree": 3, "disagree": 0}, "on_each_pair's_order": {"agree": 3, "disagree": 0}, "mean_difference": -0.2, "mean_absolute_difference_as_percent_of_the_mean_size": 0.3, "mean_absolute_difference_in_changes_between_members_as_percent_of_their_mean_size": 0.0}, "LDA against r²SCAN+rVV10": {"on_each_member's_sign": {"agree": 3, "disagree": 0}, "on_each_pair's_order": {"agree": 3, "disagree": 0}, "mean_difference": -0.533, "mean_absolute_difference_as_percent_of_the_mean_size": 0.8, "mean_absolute_difference_in_changes_between_members_as_percent_of_their_mean_size": 14.3}}}]}